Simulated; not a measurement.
{"formula": "Hf2NbNi", "space_group": "P4/mmm", "property": "electric field gradients and quadrupole couplings", "method": {"name": "r²SCAN", "program": "our DFT code", "known_error": "In our tests on 74 crystals, 83 quadrupole couplings of various elements lay typically 10% from the measured ones, and within 25% four times in five, though small ones can be far off."}, "notes": ["The gradients are for atoms at rest. Vzz is the tensor's principal value of largest size. A coupling is the size of eQVzz/h, for the isotope's tabulated quadrupole moment Q (Stone, IAEA, INDC(NDS)-0833, 2021).", "Spin–orbit coupling is left out, which can move the gradients at and beside Hf. In our tests it moved some heavy elements' by next to nothing, and Bi's in Bi₂Se₃ by over half.", "The gradient at Ni is less sure than the known error says. In our repeats of gradients over 0.3 × 10²¹ V/m² that passed our other checks, our DFT code's and VASP's sizes differed by over a quarter at 17 of 48 sites of Ni and 12 of 44 of Ir, against 4% of all others."], "caution": "Some of these results are doubtful; see the notes after them.", "structure": {"cell": {"a": 3.16, "c": 7.182}, "sites": [["Hf", "2g", 0, 0, 0.2754], ["Nb", "1c", 0.5, 0.5, 0], ["Ni", "1d", 0.5, 0.5, 0.5]], "relaxed_in": "r²SCAN", "starting_structure": "a calculated one from the Alexandria database"}, "values": {"sites": {"Hf": {"Vzz_1e21_V_per_m2": 2.69, "asymmetry": 0.0, "isotope": "177Hf", "quadrupole_coupling_size_MHz": 219, "highest_NQR_line_MHz": 47.0}, "Nb": {"Vzz_1e21_V_per_m2": 4.05, "asymmetry": 0.0, "Vzz_axis": "along c", "isotope": "93Nb", "quadrupole_coupling_size_MHz": 31.3, "highest_NQR_line_MHz": 5.22}, "Ni": {"Vzz_1e21_V_per_m2": -2.71, "asymmetry": 0.0, "isotope": "61Ni", "quadrupole_coupling_size_MHz": 10.6, "highest_NQR_line_MHz": 5.3}}}, "ground_state": {"method": "r²SCAN", "program": "our DFT code", "energy_above_hull_meV_per_atom": 97, "magnetic_order": "none"}, "notes_on_the_results": {"notes": ["By Löwdin's projections, Nb's d orbitals hold 4.41 electrons, and dxy + dx²−y² − (dxz + dyz)/2 − dz² is −0.12, with z along the axis of Vzz. These counts move charge from anions to cations, so they compare only between sites with like neighbours, and to about 0.03 electron. A positive imbalance makes Vzz more positive, but uneven p orbitals, which aren't counted, often outweigh it.", "At Hf and Ni, a coarser mesh of k-points may change the gradient by up to a quarter, or by 0.04 × 10²¹ V/m² where it is small."]}, "run_times": {"this_property": ["Our DFT code, r²SCAN single point with electric field gradients (4 atoms, 13,750 k-points): 19 s on 16 vCPUs (AMD EPYC).", "Our DFT code, r²SCAN single point with electric field gradients (4 atoms, 5,184 k-points): 28 s on 4 vCPUs (AMD EPYC).", "Our DFT code, r²SCAN single point (4 atoms, 2,904 k-points): 21 s on 4 vCPUs (AMD EPYC).", "Together these used 8.3 vCPU-minutes."]}}